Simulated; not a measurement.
{"formula": "SiH2S", "space_group": "Pmmn", "property": "refractive index and optical absorption", "method": {"name": "r²SCAN+rVV10 by independent particles, moved to HSE06's gap, without excitons, local fields, phonons or spin–orbit coupling", "program": "dft", "known_error": "In our tests on 54 crystals with direct gaps over 1.2 eV, it missed the refractive index measured below the gap by 3% on average, while Abbe numbers were about a quarter too high, and absorption near the edge was often only half the measured."}, "notes": ["Local fields would lower the index and the absorption most for light polarised perpendicular to its chains.", "Coordinates of k are in the reciprocal axes of the conventional cell.", "The remaining notes are on the crystal's structure and ground state.", "The gap in r²SCAN+rVV10 is typically 20 to 30% too narrow, by our tests."], "structure": {"origin_choice": 2, "cell": {"a": 3.315, "b": 8.171, "c": 4.704}, "sites": [["Si", "2a", 0.25, 0.25, 0.113], ["H", "4e", 0.25, 0.1019, 0.932], ["S", "2b", 0.25, 0.75, 0.5991]], "relaxed_in": "r²SCAN+rVV10", "starting_structure": "a calculated one from the Alexandria database"}, "values": {"refractive_index_at_long_wavelengths": 1.89, "electronic_permittivity": 3.57, "refractive_index_at_589_nm": 1.93, "refractive_index_at_589_nm_by_polarisation": {"along a": 2.09, "along b": 1.76, "along c": 1.93}, "birefringence_at_long_wavelengths": 0.306, "birefringence_at_589_nm": 0.334, "abbe_number": 31, "onset_of_direct_absorption_at_1_per_μm_eV": 5.17, "onset_above_band_gap_eV": 0.83, "onset_of_direct_absorption_at_10_per_μm_eV": 6.6, "direct_absorption_at_589_nm_per_μm": 0, "efficiency_of_an_ideal_solar_cell_0.5_μm_thick_by_direct_absorption_percent": 0.0}, "ground_state": {"method": "r²SCAN+rVV10", "program": "dft", "energy_above_hull_meV_per_atom": 17, "magnetic_order": "none"}, "notes_on_the_results": {"notes": ["Every transition is moved up by 0.77 eV, which makes the least direct gap 4.72 eV, as in HSE06. The band gap in HSE06 is 4.34 eV, and without phonons nothing is absorbed between the two.", "The transition across r²SCAN+rVV10's least direct gap, at a point near k = (0.4, 0, 0), is weak: its Kane energy 2|p|²/m is 0.10 eV, as a mean over polarisations (0.00 along a, 0.29 along b and 0.00 along c). The first transition at that point whose mean Kane energy is 1 eV or more lies 1.95 eV higher.", "Direct absorption that is under 1 per μm, but can still matter in a thick piece, begins at the least direct gap of 4.72 eV.", "Some polarisation reaches 1 per μm at 4.93 eV, and at 6.00 eV all of them do, a spread of 1.07 eV. By axis, it is first reached at 6.00 eV along a, 4.93 eV along b and 5.61 eV along c.", "Up to 12 eV, the mean ε₂, smoothed by 0.1 eV, has peaks of 8.5 at 7.0 eV and 8.4 at 7.7 eV.", "The onsets share the error of HSE06's gap. In our tests on crystals other than halides to which it gave 4 to 6 eV, HSE06 missed 14 measured band gaps by 0.4 eV on average, nearly always too narrow, and 28 edges of absorption by as much, either way."]}, "run_times": {"this_property": ["HSE06 single point with band energies (8 atoms, 48 k-points, bands at 2 k-points): 17 s on 16 vCPUs (Intel Xeon).", "r²SCAN+rVV10 single point with independent-particle optics (8 atoms, 126 k-points, 63-point k-mesh for the optics, 39 bands, k·p interpolation between the k-points): 24 s on 4 vCPUs (Intel Xeon).", "r²SCAN+rVV10 single point with independent-particle optics (8 atoms, 126 k-points, 1 k-point for the optics, 16 empty bands): 11 s on 4 vCPUs (Intel Xeon).", "Together these used 6.9 vCPU-minutes."]}}